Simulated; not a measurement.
{"formula": "Pb4Zr3TiO12", "space_group": "P1", "property": "point defect", "of": {"defect": "Zr on Ti's site"}, "method": {"name": "r²SCAN supercell at one k-point, searched from several starting structures in PBEsol, corrected for its size, and set against HSE06's band edges", "program": "VASP 6.6.1, with our DFT code for the band edges and the permittivity, and pydefect 0.10.1 for the correction", "known_error": "This sort of defect wasn't checked systematically, but donors' levels deeper than 0.1 eV were 0.4 eV from measured ones on average, and anion vacancies' 0.6 eV, and localised holes were up to 0.8 eV too deep; formation energies were 0.5 eV off for Schottky and Frenkel pairs, nearly all in halides, and a like calculation of neutral oxygen vacancies was 0.8 eV off."}, "notes": ["Charges from +2 to −2 were calculated, in a supercell of 60 atoms whose images lie 10.1 Å apart. There, at one mean-value k-point, away from Γ, VASP relaxed 16 defect structures with PBEsol, and then, with r²SCAN, the best at each charge that the defect held. A relaxation stops, often at its first step in the second functional, once it is predicted to gain under 4 meV more in the first or 8 meV in the second, and that gain is counted. One that runs out of steps may have up to 50 meV left. The size correction (after Kumagai and Oba) uses a static permittivity of 36 to 136 by axis.", "Where Zr has a partly filled d or f shell, its levels are less sure, since r²SCAN misplaces such a shell.", "An electron that might trap itself beside it wasn't sought. Only the nearest neighbours are listed, so longer bonds may be left out. In such a compound of Pb and Ti, HSE06's gap may be too wide as well as too narrow, and the levels' depths err with it. The edges' error also passes into the formation energies of charged states, and of those with a shallow or localised carrier.", "The remaining notes are on the crystal's structure and ground state.", "In a wide-gap oxide of Ti, V, Nb, Ta, Mo or W, the gap in r²SCAN is typically 0 to 15% below the measured edge of absorption, by our tests.", "With spin–orbit coupling a gap in r²SCAN is usually too narrow, so it needn't be nearer the real one than the gap without."], "caution": "Some of these results are doubtful; see the notes after them.", "structure": {"cell": {"a": 5.81, "b": 5.876, "c": 10.075, "alpha": 73.4, "beta": 90.15, "gamma": 60.12}, "sites": [["Pb", "1a", 0, 0, 0], ["Pb", "1a", 0.2376, 0.5019, 0.7444], ["Pb", "1a", 0.4798, 0.0087, 0.476], ["Pb", "1a", 0.7277, 0.5178, 0.2364], ["Zr", "1a", 0.1369, 0.6946, 0.3721], ["Zr", "1a", 0.6442, 0.6903, 0.8777], ["Zr", "1a", 0.892, 0.1885, 0.6255], ["Ti", "1a", 0.3901, 0.1994, 0.1219], ["O", "1a", 0.0122, 0.8871, 0.5159], ["O", "1a", 0.0321, 0.3847, 0.0228], ["O", "1a", 0.0361, 0.3901, 0.4848], ["O", "1a", 0.2971, 0.8864, 0.7402], ["O", "1a", 0.3059, 0.9024, 0.2602], ["O", "1a", 0.3111, 0.3876, 0.2541], ["O", "1a", 0.5038, 0.9061, 0.0148], ["O", "1a", 0.5144, 0.39, 0.5116], ["O", "1a", 0.5263, 0.3901, -0.0004], ["O", "1a", 0.7748, 0.9036, 0.2382], ["O", "1a", 0.8227, 0.8853, 0.7706], ["O", "1a", 0.82, 0.3858, 0.7708]], "relaxed_in": "r²SCAN", "starting_structure": "a calculated one from the Materials Project"}, "values": {"host_band_gap_eV": 3.97, "stable_charges": null, "transition_levels": [{"charges": "+1/0", "above_valence_band_eV": null, "below_conduction_band_eV": null}], "formation_energy_with_fermi_level_at_valence_band_top_eV": {"+1": null, "0": -0.07}, "formation_energy_with_fermi_level_in_mid_gap_eV": -0.07, "growth_for_these_energies": {"favours_the_defect": "most", "chemical_potentials_from_elements_at_0_K_eV": {"Zr": -6.24, "Ti": -5.23}, "in_equilibrium_with": ["the phases into which the crystal would decompose, in its place", "solid PbO from the Materials Project", "solid ZrO₂ from the Materials Project", "solid PbTiO₃ from the Materials Project"]}, "unpaired_electrons": {"+1": 1, "0": 0}}, "ground_state": {"method": "r²SCAN", "program": "our DFT code", "energy_above_hull_meV_per_atom": 35, "magnetic_order": "none"}, "notes_on_the_results": {"notes": ["Aligned by the mean electrostatic potential, HSE06's valence-band top lies 0.44 eV below r²SCAN's, and its conduction-band bottom 0.37 eV above r²SCAN's, whose gap is 3.17 eV with the supercell's settings. These values leave out spin–orbit coupling, which narrows the ground state's gap by 0.10 eV. Unless it is said below, a deep level stays put while those edges move, so its depth changes by that edge's shift.", "At a charge of 0, it has 6 O at 2.04 to 2.15 Å, where Ti had 6 O at 1.87 to 2.17 Å. At a charge of +1 the defect has the localised hole. 29% of its orbital is on one Pb, with 42% in all on four O nearby. The Pb's 4 bonds to O, of 2.46 to 2.71 Å, shorten by between 0.09 and 0.24 Å.", "These energies put the crystal 35 meV per atom above its competing phases of other formulas, so it is taken as level with them, which narrows the chemical potentials' range or fixes them.", "The following capture's numbers are only for information, and aren't settled, since the energy of one of its two charges isn't. At a charge of +1 the defect can capture an electron from the conduction-band bottom, which frees 3.63 eV. The atoms then move, by 3.7 amu^½ Å in mass-weighted distance, and give 0.82 eV to phonons, so the emission peaks at 2.81 eV. Of that relaxation, 0.28 eV is the correction for the cell's size, mostly for the ions' polarisation beyond it. The motion and its forces are only those within the cell. By the forces that set off that motion, the phonons' mean energy is 48 meV, and so the Huang–Rhys factor is 17. That makes the band 0.47 eV wide at half its height in the cold, and 0.55 eV at 300 K. The two states' parabolas cross 2.4 eV up, which is the classical barrier to capture without light. Any error in HSE06's gap passes into these energies.", "These further numbers aren't settled. A state at a charge of +2 isn't counted, since this method can't put a further, loosely held hole on the same footing as the trapped first one. If it is counted, then by r²SCAN's own states, at +2 and 0, without the trapped one, (+2/0) lies 0.57 eV above the valence-band top.", "The charge +1 may not be stable, since r²SCAN's own state with two holes binds each more deeply, so its energy and levels aren't settled.", "These numbers aren't settled, and are only for information. The charges that came out stable are +1 and 0. With the Fermi level at the valence-band top, the formation energy came out at −0.41 eV at a charge of +1. A localised carrier's energy is from an orbital of the distorted cell without it, and moves with its band edge from r²SCAN to HSE06. Counted from the valence-band top, the runs put the level (+1/0) at 0.34 eV.", "O₂ is taken as no richer than at 1000 K and 1 bar, and all else is at 0 K. When neutral it costs about nothing, so it mixes freely with the host.", "Another form of this crystal is 4 meV per atom lower, so this one may be unstable to a distortion that this supercell can't hold."]}, "run_times": {"this_property": ["Our DFT code, r²SCAN single point (20 atoms, 32 k-points): 38 s on 4 vCPUs (Intel Xeon).", "Our DFT code, HSE06 single point with band energies (20 atoms, 24 k-points, bands at 3 k-points): 2.1 min on 16 vCPUs (AMD EPYC).", "Our DFT code, r²SCAN single point with band energies (20 atoms, 75 k-points, bands at 4 k-points): 14 s on 16 vCPUs (AMD EPYC).", "Our DFT code, r²SCAN DFPT Γ-point phonons, permittivity and Born charges with their ground state (20 atoms, 32 k-points, further k-points of its own for the field's response): 1.8 min on 16 vCPUs (AMD EPYC).", "Our DFT code, r²SCAN DFPT Γ-point phonons with their ground state (20 atoms, 140 k-points): 4.0 min on 16 vCPUs (AMD EPYC).", "pydefect, finite-size charge corrections, 21 runs: 1 to 4 s each on 4 vCPUs (AMD EPYC), summing to 44 s.", "Its runs, timed or not, include those on the perfect crystal, and any on an element, but not those behind its hull of competing phases."]}}